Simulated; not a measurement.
{"formula": "RbGdCdS3", "space_group": "Cmcm", "property": "band gap", "method": {"name": "HSE06, without phonons or spin–orbit coupling", "program": "dft", "known_error": "In our tests on 150 semiconductors to which it gave 1 to 4 eV, HSE06 missed the measured gap by 0.3 eV on average, and was up to about 1 eV too narrow in ionic ones."}, "notes": ["Whether the gap is direct is judged in the zone of the magnetic cell, which is twice as large as the crystal's primitive cell and folds its bands.", "HSE06 with spin–orbit coupling isn't set up here for magnets.", "The remaining notes are on the crystal's structure and ground state.", "r²SCAN+rVV10 can choose the wrong magnetic order, or give one to a crystal that really has none."], "values": {"band_gap_eV": 3.64, "gap_type": "direct", "least_direct_gap_eV": 3.64, "band_gap_with_spin_orbit_eV": null}, "structure": {"cell": {"a": 4.136, "b": 14.574, "c": 10.766}, "sites": [["Rb", "4c", 0, 0.2598, 0.25], ["Gd", "4a", 0, 0, 0], ["Cd", "4c", 0, 0.5428, 0.25], ["S", "4c", 0, 0.9386, 0.25], ["S", "8f", 0, 0.3757, 0.5485]], "relaxed_in": "r²SCAN+rVV10", "starting_structure": "a calculated one from the Alexandria database"}, "ground_state": {"method": "r²SCAN+rVV10", "program": "dft", "energy_above_hull_meV_per_atom": 40, "band_gap_eV": 2.99, "magnetic_order": "antiferromagnetic"}, "run_times": {"this_property": ["HSE06 single point with band energies (24 atoms, 12 k-points, bands at 7 k-points, spin-polarised): 63 s on 32 vCPUs (Intel Xeon)."]}}